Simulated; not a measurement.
{"formula": "La2Rh2GeSi", "space_group": "P4mm", "property": "Bader charges", "method": {"name": "r²SCAN, with Bader's analysis of the density", "program": "our DFT code", "known_error": "In our tests on over 100 crystals, our DFT code's and VASP's mean charges of an element differed by 0.01 e in the median, and by about 0.3 e at most, in perchlorates, where our DFT code's match a calculation with all the electrons."}, "notes": ["A Bader charge is not an oxidation state: in a salt it's usually smaller, and in an alloy it also counts how the atoms share the space.", "Our own script averages the atoms' charges, and gives any maximum of the density on a bond between two like atoms of a non-metal or metalloid to those atoms.", "Electrons between the atoms, as in an electride, count as an atom's unless the density has a maximum there."], "values": {"mean_charges_e": {"La": 1.27, "Rh": -0.83, "Ge": -0.62, "Si": -0.26}, "mean_basin_volumes_Å3": {"La": 25.7, "Rh": 18.2, "Ge": 22.2, "Si": 20.2}}, "structure": {"cell": {"a": 4.167, "c": 7.507}, "sites": [["La", "1a", 0, 0, 0], ["La", "1b", 0.5, 0.5, 0.3701], ["Rh", "2c", 0.5, 0, 0.6916], ["Ge", "1a", 0, 0, 0.4972], ["Si", "1b", 0.5, 0.5, 0.8607]], "relaxed_in": "r²SCAN", "starting_structure": "a calculated one from the Open Quantum Materials Database"}, "ground_state": {"method": "r²SCAN", "program": "our DFT code", "energy_above_hull_meV_per_atom": 81, "magnetic_order": "none"}, "run_times": {"this_property": ["Our DFT code, r²SCAN single point with Bader charges (6 atoms, 648 k-points): 28 s on 4 vCPUs (AMD EPYC)."]}}